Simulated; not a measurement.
{"material": "amorphous Ge₀.₅Ti₀.₅O₁.₄₅N₀.₃₆ on Si", "family": "amorphous insulators on silicon, germanium and other cubic channels", "design": {"channel": "Si", "host": "Ti", "guest": "Ge", "share": 0.5, "nitrogen": 0.2}, "what": "band alignment of amorphous Ge₀.₅Ti₀.₅O₁.₄₅N₀.₃₆ and Si(001), as the mean of 10 stacks", "method": "A stack is periodic, with two abrupt interfaces on Si(001), and has no native oxide, interlayer, hydrogen or fixed charge. The insulator has just enough extra anions to take the electrons of the faces' cut bonds. The insulator was melted and quenched between the faces by the learned potential PET-MAD, with every mass set to 25 u, under restraints that keep the channel whole, its back bonds free of anions, the anions apart and the film unpolarised. Then r²SCAN relaxed it for up to about eight steps at one k-point, with the channel's inner planes held, and lined up the two sides by the potentials at their atoms. The insulator's edges are medians over 6 cells of the glass alone, which PET-MAD quenched and r²SCAN relaxed. They are from PBE0 with 1/ε∞ of exact exchange, in one snapshot of PET-MAD's zero-point and 300 K vibrations. The channel's edges are HSE06's at r²SCAN's lattice, with the valence edge raised as spin–orbit coupling raises r²SCAN's. The code is our DFT code, but for the channel's lattice and spin–orbit shift and the glass's ε∞, which are VASP's. The optical permittivity is from r²SCAN in VASP.", "check_against_measurements": {"summary": "This method failed its check, against internal photoemission from one group on 12 channels and photoemission from seven groups on silicon. Between channels, a change in the insulator's conduction edge over the channel's valence edge was 0.68 eV off (root mean square), where 0.5 was allowed and predicting no change gives 0.70. A change of insulator was 0.69 eV off for electrons, against 0.64, and 0.87 for holes, against 0.92. Without silica, both were about twice as far off as predicting no change. Against internal photoemission, the conduction edges of insulators other than silica lay 0.5 eV too low on silicon, on average, and 0.5 eV too high on germanium. Barriers for holes were 0.7 eV too high on average, and Al₂O₃'s and HfO₂'s on silicon 0.9 to 2.3 eV too high. Nine of the alloy channels weren't compared, SiGe among them. The channel's gap, which the barrier for electrons subtracts, is unchecked, as are the density, the permittivity and the bonds.", "properties": {}}, "caveats": ["The potential feels no long-range field, and it sets where the ions near the interface end up, and so the interface's dipole. Melting eight pairs again in r²SCAN moved their mean barriers by up to 0.7 eV, and the standard errors leave that out.", "A stack has a gap if r²SCAN gives it over 0.3 eV at its one k-point. The others are averaged in, and the mean is unsound if they are the majority.", "By our own rule, a cell is partly crystallised if its cations' strongest Bragg peak is over half a perfect crystal's. Glassy ones have 0.15 to 0.4 of it, and some lie between.", "The hybrid's gaps of these glasses can miss those of real films by about 2 eV either way. Silica's is 9.9 eV against a measured 8.9 (Afanas'ev and Stesmans, 2000)."], "against_photoemission": "This very pair wasn't compared. In the check's TiO₂ on Si, the barrier for holes is 1.13 eV above one group's measured value. Nitrogen moves the valence edge, and this design may miss by another amount.", "percent_of_stacks_with_a_gap": 30.0, "channel_gap_ev": 1.117, "values": {"electron_barrier_ev": null, "hole_barrier_ev": null, "insulator_gap_ev": 4.711, "density_g_cm3": 3.577, "optical_permittivity": 3.933}, "standard_errors_of_sampling": {"electron_barrier_ev": 0.154, "hole_barrier_ev": 0.169, "insulator_gap_ev": 0.074, "density_g_cm3": 0.051, "optical_permittivity": 0.039}, "standard_deviation_between_stacks_ev": 0.466, "with_the_glass_edges_from": {"r2scan": {"electron_barrier_ev": null, "hole_barrier_ev": null}, "hse06": {"electron_barrier_ev": null, "hole_barrier_ev": null}, "dielectric_dependent_pbe0_at_rest": {"electron_barrier_ev": null, "hole_barrier_ev": null}}, "partly_crystallised_but_counted_with_the_rest": {"stacks": "0 of 10", "cells_of_the_glass": "0 of 6"}, "definitions": "The barrier for holes is the channel's valence edge less the insulator's, and that for electrons is the insulator's conduction edge less the channel's. By our own rule, the glass's valence edge passes over one filled level for every 20 anions, which in oxides usually puts it 0.2 to 0.7 eV under the highest, and with nitrogen can put it further. Its conduction edge passes over up to as many empty levels that are spread over fewer than ten atoms.", "notes_on_the_results": {"why_null": "Most of this design's stacks have no gap, so charge can cross their interfaces and pin the line-up. The mean barriers are left null, as are those of each stack with no gap."}, "run_times": ["r²SCAN and HSE06 on the channel's crystal in our DFT code (8 atoms): 26 s on 16 vCPUs (Intel Xeon).", "melt, quench and vibrations of the glass with PET-MAD, 6 runs (113 atoms): 2,530 to 3,246 s each on 4 vCPUs (AMD EPYC).", "r²SCAN relaxation of the glass in our DFT code, 6 runs (113 atoms): 341 to 822 s each on 16 vCPUs (AMD EPYC, Intel Xeon).", "levels of the glass in our DFT code, once with HSE06 and twice with dielectric-dependent PBE0, 6 runs (113 atoms): 403 to 1,390 s each on 16 vCPUs (AMD EPYC, Intel Xeon).", "melt and quench of the insulator on the channel with PET-MAD, 10 runs (227 atoms): 1,005 to 5,344 s each on 16 vCPUs (AMD EPYC).", "r²SCAN relaxation of the stack in our DFT code, 10 runs (227 atoms): 140 to 290 s each on 16 vCPUs (AMD EPYC, Intel Xeon)."]}